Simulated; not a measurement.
{"formula": "C8H2Cu2O6", "space_group": "R-3", "property": "band gap and magnetic moments under pressure", "method": {"name": "r²SCAN+rVV10, from cells of slightly less and more volume with the shape and atoms relaxed, at 0 K", "program": "dft", "known_error": "In our tests of r²SCAN on nine mostly stiff crystals without moments, the gap's dE/d ln V was on average 1.0 eV from the measured one and its dE/dP 7 meV per GPa, though a soft crystal's error per GPa can be many times that, and those tests say nothing of a magnet's slopes."}, "notes": ["The remaining notes are on the crystal's structure and ground state.", "r²SCAN binds monovalent Cu in oxides too weakly against divalent Cu and the metal, by about 0.1 eV for each Cu atom in our test against measurement. So it makes Cu₂O unstable against CuO and Cu, though the real one is stable.", "Without a U, the gap in r²SCAN+rVV10 of a compound with moments on an open d shell can be several times too narrow.", "r²SCAN+rVV10 can choose the wrong magnetic order, or give one to a crystal that really has none."], "structure": {"cell": {"a": 25.828, "c": 6.216}, "sites": [["Cu", "18f", 0.0155, 0.2952, 0.1542], ["H", "18f", 0.0374, 0.5308, 0.1309], ["C", "18f", 0.0058, 0.4602, 0.3621], ["C", "18f", 0.0088, 0.4192, 0.2029], ["C", "18f", 0.0151, 0.5577, 0.4249], ["C", "18f", 0.0212, 0.5174, 0.2932], ["O", "18f", 0.0226, 0.6372, 0.7735], ["O", "18f", 0.0269, 0.6102, 0.3403], ["O", "18f", 0.0406, 0.4414, 0.0371]], "relaxed_in": "r²SCAN+rVV10", "starting_structure": "a measured one from the Crystallography Open Database"}, "values": {"gap_slope_with_pressure_meV_per_GPa": 63.1, "gap_slope_with_log_volume_eV": -1.28, "least_direct_gap_slope_with_log_volume_eV": -1.28, "log_moment_slope_with_log_volume": 0.12, "hydrostatic_bulk_modulus_GPa": 20.3}, "ground_state": {"method": "r²SCAN+rVV10", "program": "dft", "energy_above_hull_meV_per_atom": 236, "band_gap_eV": 1.0, "magnetic_order": "antiferromagnetic"}, "notes_on_the_results": {"notes": ["With 2% less and more volume (steps of 0.02 in ln V), and the shape and atoms relaxed, in the same magnetic order, the pressure changes by +0.41 and −0.40 GPa, which is a bulk modulus of 20.3 GPa. Each 1% of volume changes a by 0.24% and c by 0.52%.", "The r²SCAN+rVV10 gap changes by +22 meV when squeezed and by −29 meV when stretched, so dE/d ln V is −1.28 eV and dE/dP is 63.1 meV per GPa.", "The gap stays direct, so the least direct gap has nearly the same slope.", "The integral of the spin density's size, which is 0.11 μB per atom, changes by −0.29% when squeezed and by +0.19% when stretched, so d ln m/d ln V is 0.12."]}, "run_times": {"this_property": ["r²SCAN+rVV10 relaxation in a fixed cell, 5 runs (108 atoms, 3×3×3 k-mesh, spin-polarised): from 2.0 min (4 steps) to 3.6 min (7 steps) on 16 vCPUs (AMD EPYC), summing to 12 min.", "r²SCAN+rVV10 single point with band energies, 3 runs (108 atoms, 3×3×3 k-mesh, bands at 31 k-points, spin-polarised): 3.1 to 3.9 min each on 16 vCPUs (AMD EPYC), summing to 10 min.", "Together these used 6.1 vCPU-hours."]}}